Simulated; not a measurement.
{"series": "Water molecules in amorphous In–Ga–Zn oxides in which Zn is 1/4 of the cations", "what_changes": "how much of the rest is Ga, in place of In, and the rate of cooling where the members' names differ in it", "about": "These values are gathered from the members' own records, and the series may have further members that aren't given here. A pair of members is compared in the methods that have both. The methods disagree on it if two put it in opposite orders, each by more than any stated margin, and it's otherwise too close to tell if one is within that margin. Signs are counted likewise. A percentage is null where the mean size is within the margin. Agreement between methods doesn't show that they're right.", "quantities": [{"quantity": "the mean over sites of the formation energy at charge 0, as two hydroxyls, in eV", "methods_and_checks": ["Plane-wave PAW DFT in our DFT code, in periodic amorphous cells of about 72 metal atoms that a learned potential quenched and r²SCAN relaxed. r²SCAN found the structures, and the hybrids are single points there. DD-PBE0 has 1/ε∞ of exact exchange, and HISS is a double range-separated hybrid. Each site is an O that was chosen beside its cell's widest void. \"HSE06, relaxed\" is no single point, but has each structure converged again in HSE06. At each charge DFT relaxed starting structures about the site. Where a first round of those gave a form of the wanted sort, with an even number of electrons, a learned potential proposed more. The lowest form of that sort was taken, which needn't be the lowest in the cell. Where hops were searched, it then settled, step by step, into any lower minimum that it reaches with its charge kept, either over less than 0.2 eV or, if that minimum is no hop away, by a way no higher than its lowest hop. The film wasn't annealed about it. Only the neutral molecule was searched, whole or split into two hydroxyls. For those, each H in turn was also tried on every O within 6 Å of the chosen one, so they needn't be neighbours. The first starts lay within about 3.5 Å of the chosen O, and were followed wherever they relaxed to. No dispersion correction was added, which would lower a molecule's energy in the film. Its turning and rattling are treated as harmonic vibrations, which is crude in a wide void. A formation energy counts from the free molecule at rest. A site that has no such form, as one that traps nothing, has no value. Two sites that lead to one form count once. The methods share their sites, so they can agree on a difference that is only the sites' scatter. At 30 sites of ten such defects in three compositions, r²SCAN's search was repeated with up to twice the starts and other random shakes. Of their 55 forms, 51 kept their energy within 0.05 eV. The other four differed by 0.3 to 0.5 eV (20 to 35% of r²SCAN's mean gap), two each way, so a search can miss a lower form. In cells four times as large, relaxed again in r²SCAN at the lower cutoff and with no new search, 55 formation energies moved by 0.13 eV, and 39 levels by 0.12 (root mean squares; both about 9% of that gap). Those of charged added O, of two holes and of two trapped electrons moved by up to 0.5. At the same structures, 16 r²SCAN levels differed in VASP by 0.04 eV, and 47 formation energies by 0.08 (root mean squares; 3 and 6% of that gap). No energy or level of this defect in an amorphous film was compared with a measurement, so those and their trends with composition are unchecked. In crystals, the enthalpies of making Zn(OH)₂, GaOOH and In(OH)₃ from their metals' oxides and water vapour were compared with measured ones, at 298 K and with r²SCAN's harmonic modes. HSE06's were 20% off (0.14 eV for each H₂O; a root mean square), within our bar of 0.2 eV, DD-PBE0's 19%, HISS's 18% and r²SCAN's 6%. HSE06's changes between metals were off by 97% of the measured changes (0.2 eV), which misses our bar of 50%, mostly as it binds GaOOH's water too weakly. The other hybrids' were about as far off, and r²SCAN's by 25%."], "members": [{"member": "In:Ga:Zn = 2:1:1, cooled at 10 K/ps", "note": "Over 8 of 8 sites, with a standard error of about 0.10.", "r²SCAN": -1.2, "HSE06": -0.9, "DD-PBE0": -0.94, "HISS": -1.08}, {"member": "In:Ga:Zn = 1:2:1, cooled at 10 K/ps", "note": "Over 8 of 8 sites, with a standard error of about 0.12.", "r²SCAN": -1.33, "HSE06": -0.98, "DD-PBE0": -1.01, "HISS": -1.05, "HSE06, relaxed": -0.99}], "agreement": {"margin": 0.17, "all methods": {"on_each_member's_sign": {"agree": 2, "disagree": 0}, "on_each_pair's_order": {"agree": 0, "disagree": 0, "too_close_to_tell": 1}}, "HSE06 against r²SCAN": {"on_each_member's_sign": {"agree": 2, "disagree": 0}, "on_each_pair's_order": {"agree": 0, "disagree": 0, "too_close_to_tell": 1}, "mean_difference": 0.325, "mean_absolute_difference_as_percent_of_the_mean_size": 25.7, "mean_absolute_difference_in_changes_between_members_as_percent_of_their_mean_size": null}, "DD-PBE0 against r²SCAN": {"on_each_member's_sign": {"agree": 2, "disagree": 0}, "on_each_pair's_order": {"agree": 0, "disagree": 0, "too_close_to_tell": 1}, "mean_difference": 0.29, "mean_absolute_difference_as_percent_of_the_mean_size": 22.9, "mean_absolute_difference_in_changes_between_members_as_percent_of_their_mean_size": null}, "HISS against r²SCAN": {"on_each_member's_sign": {"agree": 2, "disagree": 0}, "on_each_pair's_order": {"agree": 0, "disagree": 0, "too_close_to_tell": 1}, "mean_difference": 0.2, "mean_absolute_difference_as_percent_of_the_mean_size": 15.8, "mean_absolute_difference_in_changes_between_members_as_percent_of_their_mean_size": null}}}, {"quantity": "the mean over sites of the formation energy at charge 0, as a whole molecule, in eV", "methods_and_checks": ["Plane-wave PAW DFT in our DFT code, in periodic amorphous cells of about 72 metal atoms that a learned potential quenched and r²SCAN relaxed. r²SCAN found the structures, and the hybrids are single points there. DD-PBE0 has 1/ε∞ of exact exchange, and HISS is a double range-separated hybrid. Each site is an O that was chosen beside its cell's widest void. \"HSE06, relaxed\" is no single point, but has each structure converged again in HSE06. At each charge DFT relaxed starting structures about the site. Where a first round of those gave a form of the wanted sort, with an even number of electrons, a learned potential proposed more. The lowest form of that sort was taken, which needn't be the lowest in the cell. Where hops were searched, it then settled, step by step, into any lower minimum that it reaches with its charge kept, either over less than 0.2 eV or, if that minimum is no hop away, by a way no higher than its lowest hop. The film wasn't annealed about it. Only the neutral molecule was searched, whole or split into two hydroxyls. For those, each H in turn was also tried on every O within 6 Å of the chosen one, so they needn't be neighbours. The first starts lay within about 3.5 Å of the chosen O, and were followed wherever they relaxed to. No dispersion correction was added, which would lower a molecule's energy in the film. Its turning and rattling are treated as harmonic vibrations, which is crude in a wide void. A formation energy counts from the free molecule at rest. A site that has no such form, as one that traps nothing, has no value. Two sites that lead to one form count once. The methods share their sites, so they can agree on a difference that is only the sites' scatter. At 30 sites of ten such defects in three compositions, r²SCAN's search was repeated with up to twice the starts and other random shakes. Of their 55 forms, 51 kept their energy within 0.05 eV. The other four differed by 0.3 to 0.5 eV (20 to 35% of r²SCAN's mean gap), two each way, so a search can miss a lower form. In cells four times as large, relaxed again in r²SCAN at the lower cutoff and with no new search, 55 formation energies moved by 0.13 eV, and 39 levels by 0.12 (root mean squares; both about 9% of that gap). Those of charged added O, of two holes and of two trapped electrons moved by up to 0.5. At the same structures, 16 r²SCAN levels differed in VASP by 0.04 eV, and 47 formation energies by 0.08 (root mean squares; 3 and 6% of that gap). No energy or level of this defect in an amorphous film was compared with a measurement, so those and their trends with composition are unchecked. In crystals, the enthalpies of making Zn(OH)₂, GaOOH and In(OH)₃ from their metals' oxides and water vapour were compared with measured ones, at 298 K and with r²SCAN's harmonic modes. HSE06's were 20% off (0.14 eV for each H₂O; a root mean square), within our bar of 0.2 eV, DD-PBE0's 19%, HISS's 18% and r²SCAN's 6%. HSE06's changes between metals were off by 97% of the measured changes (0.2 eV), which misses our bar of 50%, mostly as it binds GaOOH's water too weakly. The other hybrids' were about as far off, and r²SCAN's by 25%."], "members": [{"member": "In:Ga:Zn = 2:1:1, cooled at 10 K/ps", "note": "Over 8 of 8 sites, with a standard error of about 0.15.", "r²SCAN": -0.68, "HSE06": -0.38, "DD-PBE0": -0.4, "HISS": -0.48, "HSE06, relaxed": -0.37}, {"member": "In:Ga:Zn = 1:2:1, cooled at 10 K/ps", "note": "Over 8 of 8 sites, with a standard error of about 0.08.", "r²SCAN": -0.77, "HSE06": -0.43, "DD-PBE0": -0.46, "HISS": -0.52, "HSE06, relaxed": -0.43}], "agreement": {"margin": 0.22, "all methods": {"on_each_member's_sign": {"agree": 2, "disagree": 0}, "on_each_pair's_order": {"agree": 0, "disagree": 0, "too_close_to_tell": 1}}, "HSE06 against r²SCAN": {"on_each_member's_sign": {"agree": 2, "disagree": 0}, "on_each_pair's_order": {"agree": 0, "disagree": 0, "too_close_to_tell": 1}, "mean_difference": 0.32, "mean_absolute_difference_as_percent_of_the_mean_size": 44.1, "mean_absolute_difference_in_changes_between_members_as_percent_of_their_mean_size": null}, "DD-PBE0 against r²SCAN": {"on_each_member's_sign": {"agree": 2, "disagree": 0}, "on_each_pair's_order": {"agree": 0, "disagree": 0, "too_close_to_tell": 1}, "mean_difference": 0.295, "mean_absolute_difference_as_percent_of_the_mean_size": 40.7, "mean_absolute_difference_in_changes_between_members_as_percent_of_their_mean_size": null}, "HISS against r²SCAN": {"on_each_member's_sign": {"agree": 2, "disagree": 0}, "on_each_pair's_order": {"agree": 0, "disagree": 0, "too_close_to_tell": 1}, "mean_difference": 0.225, "mean_absolute_difference_as_percent_of_the_mean_size": 31.0, "mean_absolute_difference_in_changes_between_members_as_percent_of_their_mean_size": null}, "HSE06, relaxed against r²SCAN": {"on_each_member's_sign": {"agree": 2, "disagree": 0}, "on_each_pair's_order": {"agree": 0, "disagree": 0, "too_close_to_tell": 1}, "mean_difference": 0.325, "mean_absolute_difference_as_percent_of_the_mean_size": 44.8, "mean_absolute_difference_in_changes_between_members_as_percent_of_their_mean_size": null}}}, {"quantity": "the mean over sites of the energy of the lowest two hydroxyls over the lowest whole molecule's, in eV", "methods_and_checks": ["Plane-wave PAW DFT in our DFT code, in periodic amorphous cells of about 72 metal atoms that a learned potential quenched and r²SCAN relaxed. r²SCAN found the structures, and the hybrids are single points there. DD-PBE0 has 1/ε∞ of exact exchange, and HISS is a double range-separated hybrid. Each site is an O that was chosen beside its cell's widest void. \"HSE06, relaxed\" is no single point, but has each structure converged again in HSE06. At each charge DFT relaxed starting structures about the site. Where a first round of those gave a form of the wanted sort, with an even number of electrons, a learned potential proposed more. The lowest form of that sort was taken, which needn't be the lowest in the cell. Where hops were searched, it then settled, step by step, into any lower minimum that it reaches with its charge kept, either over less than 0.2 eV or, if that minimum is no hop away, by a way no higher than its lowest hop. The film wasn't annealed about it. Only the neutral molecule was searched, whole or split into two hydroxyls. For those, each H in turn was also tried on every O within 6 Å of the chosen one, so they needn't be neighbours. The first starts lay within about 3.5 Å of the chosen O, and were followed wherever they relaxed to. No dispersion correction was added, which would lower a molecule's energy in the film. Its turning and rattling are treated as harmonic vibrations, which is crude in a wide void. A formation energy counts from the free molecule at rest. A site that has no such form, as one that traps nothing, has no value. Two sites that lead to one form count once. The methods share their sites, so they can agree on a difference that is only the sites' scatter. At 30 sites of ten such defects in three compositions, r²SCAN's search was repeated with up to twice the starts and other random shakes. Of their 55 forms, 51 kept their energy within 0.05 eV. The other four differed by 0.3 to 0.5 eV (20 to 35% of r²SCAN's mean gap), two each way, so a search can miss a lower form. In cells four times as large, relaxed again in r²SCAN at the lower cutoff and with no new search, 55 formation energies moved by 0.13 eV, and 39 levels by 0.12 (root mean squares; both about 9% of that gap). Those of charged added O, of two holes and of two trapped electrons moved by up to 0.5. At the same structures, 16 r²SCAN levels differed in VASP by 0.04 eV, and 47 formation energies by 0.08 (root mean squares; 3 and 6% of that gap). No energy or level of this defect in an amorphous film was compared with a measurement, so those and their trends with composition are unchecked. In crystals, the enthalpies of making Zn(OH)₂, GaOOH and In(OH)₃ from their metals' oxides and water vapour were compared with measured ones, at 298 K and with r²SCAN's harmonic modes. HSE06's were 20% off (0.14 eV for each H₂O; a root mean square), within our bar of 0.2 eV, DD-PBE0's 19%, HISS's 18% and r²SCAN's 6%. HSE06's changes between metals were off by 97% of the measured changes (0.2 eV), which misses our bar of 50%, mostly as it binds GaOOH's water too weakly. The other hybrids' were about as far off, and r²SCAN's by 25%."], "members": [{"member": "In:Ga:Zn = 2:1:1, cooled at 10 K/ps", "note": "Over 8 of 8 sites, with a standard error of about 0.11.", "r²SCAN": -0.52, "HSE06": -0.53, "DD-PBE0": -0.54, "HISS": -0.6}, {"member": "In:Ga:Zn = 1:2:1, cooled at 10 K/ps", "note": "Over 8 of 8 sites, with a standard error of about 0.10.", "r²SCAN": -0.56, "HSE06": -0.55, "DD-PBE0": -0.55, "HISS": -0.53, "HSE06, relaxed": -0.56}], "agreement": {"margin": 0.15, "all methods": {"on_each_member's_sign": {"agree": 2, "disagree": 0}, "on_each_pair's_order": {"agree": 0, "disagree": 0, "too_close_to_tell": 1}}, "HSE06 against r²SCAN": {"on_each_member's_sign": {"agree": 2, "disagree": 0}, "on_each_pair's_order": {"agree": 0, "disagree": 0, "too_close_to_tell": 1}, "mean_difference": 0.0, "mean_absolute_difference_as_percent_of_the_mean_size": 1.9, "mean_absolute_difference_in_changes_between_members_as_percent_of_their_mean_size": null}, "DD-PBE0 against r²SCAN": {"on_each_member's_sign": {"agree": 2, "disagree": 0}, "on_each_pair's_order": {"agree": 0, "disagree": 0, "too_close_to_tell": 1}, "mean_difference": -0.005, "mean_absolute_difference_as_percent_of_the_mean_size": 2.8, "mean_absolute_difference_in_changes_between_members_as_percent_of_their_mean_size": null}, "HISS against r²SCAN": {"on_each_member's_sign": {"agree": 2, "disagree": 0}, "on_each_pair's_order": {"agree": 0, "disagree": 0, "too_close_to_tell": 1}, "mean_difference": -0.025, "mean_absolute_difference_as_percent_of_the_mean_size": 10.2, "mean_absolute_difference_in_changes_between_members_as_percent_of_their_mean_size": null}}}]}